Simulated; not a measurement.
{"material": "amorphous Al₀.₉Hf₀.₁O₁.₅₅ on Si", "family": "amorphous insulators on silicon, germanium and other cubic channels", "design": {"channel": "Si", "host": "Al", "guest": "Hf", "share": 0.1, "nitrogen": 0}, "what": "one cell of amorphous Al₀.₉Hf₀.₁O₁.₅₅", "formula": "Al42Hf5O73", "method": "Quenched from the melt with the learned potential PET-MAD, which also gave the vibrations, and relaxed with its cell in r²SCAN (our DFT code). The gap with vibrations is from one snapshot, so its difference from the gap at rest is noisy. A gap is at Γ. It passes over one filled level for every 20 anions, and up to as many empty ones that are spread over fewer than ten atoms. Our DFT code is version 0.2.0, and VASP is version 6.6.1, in our patched build r10. PET-MAD gives forces in two ways, as the gradient of its energy and by a quicker direct prediction, which needn't agree with it. This cell was quenched with the gradient, and the glasses in the method's own check against measurements with the direct forces. The optical permittivity is from r²SCAN in VASP.", "check_against_measurements": {"summary": "This method failed its check, against internal photoemission from one group on 12 channels and photoemission from seven groups on silicon. Between channels, a change in the insulator's conduction edge over the channel's valence edge was 0.68 eV off (root mean square), where 0.5 was allowed and predicting no change gives 0.70. A change of insulator was 0.69 eV off for electrons, against 0.64, and 0.87 for holes, against 0.92. Without silica, both were about twice as far off as predicting no change. Against internal photoemission, the conduction edges of insulators other than silica lay 0.5 eV too low on silicon, on average, and 0.5 eV too high on germanium. Barriers for holes were 0.7 eV too high on average, and Al₂O₃'s and HfO₂'s on silicon 0.9 to 2.3 eV too high. Nine of the alloy channels weren't compared, SiGe among them. The channel's gap, which the barrier for electrons subtracts, is unchecked, as are the density, the permittivity and the bonds.", "properties": {}}, "caveats": ["By our own rule, a cell is partly crystallised if its cations' strongest Bragg peak is over half a perfect crystal's. Glassy ones have 0.15 to 0.4 of it, and some lie between.", "The hybrid's gaps of these glasses can miss those of real films by about 2 eV either way. Silica's is 9.9 eV against a measured 8.9 (Afanas'ev and Stesmans, 2000)."], "quench_ps": 13.8, "partly_crystallised": false, "density_g_cm3": 3.679, "optical_permittivity_zz": 2.751, "gap_ev": {"r2scan": 4.307, "hse06": 5.371, "dielectric_dependent_pbe0": 7.237, "dielectric_dependent_pbe0_with_vibrations": 6.992}, "cations": {"Al": {"anions_around": 4.429, "median_bond_angstrom": 1.802}, "Hf": {"anions_around": 6.4, "median_bond_angstrom": 2.13}}, "largest_force_left_ev_angstrom": 0.02, "structure_from_learned_potential": {"lattice_angstrom": [[11.374, 0.0, 0.0], [0.0, 11.374, 0.0], [0.0, 0.0, 11.374]], "sites_fractional": [["O", 0.7171, 0.5871, 0.2541], ["O", 0.3886, 0.0533, 0.5545], ["O", 0.1245, 0.6569, 0.3592], ["O", 0.7217, 0.9079, 0.8789], ["Al", 0.6579, 0.284, 0.4162], ["O", 0.04, 0.5561, 0.7293], ["Al", 0.5877, 0.5595, 0.8088], ["O", 0.7549, 0.52, 0.5763], ["Al", 0.5145, 0.2555, 0.2277], ["O", 0.111, 0.2997, 0.3082], ["O", 0.2746, 0.4483, 0.4402], ["O", 0.7701, 0.1799, 0.3953], ["Al", 0.6598, 0.0416, 0.8185], ["O", 0.1828, 0.1175, 0.1771], ["Al", 0.4879, 0.0616, 0.4258], ["O", 0.3406, 0.6367, 0.0397], ["Al", 0.7691, 0.4367, 0.2068], ["Al", 0.0941, 0.0268, 0.2597], ["Al", 0.2405, 0.811, 0.7786], ["Al", 0.4034, 0.8136, 0.2919], ["Al", 0.5771, 0.8411, 0.868], ["O", 0.3013, 0.1229, 0.7589], ["Al", 0.8781, 0.7841, 0.5127], ["Al", 0.164, 0.3442, 0.4433], ["O", 0.1912, 0.4896, 0.9224], ["Al", 0.3918, 0.999, 0.7027], ["Al", 0.0678, 0.904, 0.9294], ["O", 0.8639, 0.6654, 0.8933], ["Al", 0.0407, 0.7734, 0.1218], ["O", 0.2001, 0.2176, 0.5314], ["O", 0.5305, 0.2057, 0.3789], ["Al", 0.9881, 0.3322, 0.2143], ["O", 0.9641, 0.4468, 0.9261], ["O", 0.7303, 0.0417, 0.1731], ["O", 0.6198, 0.0112, 0.5083], ["O", 0.3056, 0.6421, 0.5433], ["Al", 0.7678, 0.7328, 0.2256], ["Al", 0.3546, 0.5538, 0.1655], ["O", 0.5131, 0.9278, 0.3394], ["O", 0.324, 0.5018, 0.7435], ["O", 0.0201, 0.8473, 0.4728], ["O", 0.3313, 0.7112, 0.8445], ["Al", 0.7399, 0.3924, 0.6678], ["Al", 0.2625, 0.0879, 0.4656], ["O", 0.951, 0.0593, 0.3083], ["O", 0.5396, 0.2972, 0.0739], ["O", 0.8526, 0.2694, 0.1921], ["O", 0.8457, 0.9473, 0.5215], ["O", 0.1237, 0.3093, 0.732], ["O", 0.5304, 0.742, 0.2297], ["O", 0.5058, 0.091, 0.1592], ["Al", 0.1358, 0.8164, 0.3777], ["Hf", 0.341, 0.8125, 0.0158], ["O", 0.8911, 0.3642, 0.6761], ["O", 0.1355, 0.0189, 0.4165], ["O", 0.6499, 0.3584, 0.279], ["O", 0.0393, 0.3961, 0.5169], ["O", 0.1006, 0.873, 0.2364], ["O", 0.5842, 0.136, 0.9022], ["Hf", 0.609, 0.9218, 0.1717], ["Al", 0.8205, 0.1301, 0.2563], ["Al", 0.0065, 0.2765, 0.6211], ["Hf", 0.9311, 0.5355, 0.5773], ["O", 0.5441, 0.5506, 0.4312], ["Al", 0.6303, 0.6254, 0.539], ["O", 0.0834, 0.3337, 0.0935], ["Al", 0.2651, 0.2507, 0.676], ["O", 0.5484, 0.5576, 0.6601], ["O", 0.5299, 0.951, 0.7618], ["O", 0.5128, 0.7742, 0.5146], ["O", 0.1611, 0.8219, 0.0243], ["O", 0.9228, 0.4694, 0.2499], ["O", 0.0708, 0.6143, 0.1299], ["O", 0.2464, 0.4489, 0.1602], ["Hf", 0.3965, 0.4846, 0.5942], ["O", 0.3427, 0.1219, 0.0102], ["Al", 0.4951, 0.1598, 0.0152], ["Al", 0.8045, 0.8022, 0.9612], ["Al", 0.5621, 0.5966, 0.2836], ["Al", 0.8237, 0.5058, 0.9234], ["O", 0.5015, 0.5065, 0.1685], ["O", 0.7232, 0.7495, 0.5124], ["O", 0.7219, 0.7904, 0.0894], ["Al", 0.3414, 0.0811, 0.1841], ["Al", 0.629, 0.8621, 0.4457], ["O", 0.6783, 0.2897, 0.57], ["Al", 0.1225, 0.4845, 0.0621], ["O", 0.0844, 0.804, 0.8021], ["Al", 0.0804, 0.4371, 0.8226], ["O", 0.6174, 0.6996, 0.8485], ["O", 0.9598, 0.1409, 0.5604], ["O", 0.2914, 0.8303, 0.4074], ["Al", 0.9768, 0.6897, 0.7811], ["Al", 0.983, 0.0082, 0.4666], ["O", 0.3482, 0.0753, 0.343], ["Al", 0.2485, 0.0735, 0.8992], ["O", 0.4907, 0.4987, 0.9161], ["O", 0.7562, 0.1098, 0.7285], ["Hf", 0.7665, 0.0998, 0.5613], ["O", 0.7155, 0.4638, 0.8104], ["O", 0.9184, 0.631, 0.4331], ["O", 0.9457, 0.852, 0.0077], ["O", 0.9197, 0.7321, 0.2208], ["Al", 0.9882, 0.6094, 0.2875], ["O", 0.7158, 0.8489, 0.3118], ["O", 0.0999, 0.0485, 0.9084], ["O", 0.3483, 0.903, 0.1716], ["Al", 0.3328, 0.5598, 0.8876], ["O", 0.3589, 0.2527, 0.2102], ["Al", 0.5684, 0.4434, 0.0411], ["Al", 0.2579, 0.5969, 0.4029], ["O", 0.3894, 0.3164, 0.6219], ["O", 0.306, 0.8692, 0.6532], ["O", 0.3493, 0.6452, 0.2893], ["Al", 0.3641, 0.7833, 0.539], ["O", 0.5106, 0.8738, 0.0042], ["O", 0.9093, 0.7089, 0.6467], ["O", 0.7289, 0.468, 0.0493], ["O", 0.2999, 0.9267, 0.8697], ["Al", 0.2127, 0.2879, 0.1815]]}, "structure_after_r2scan": {"lattice_angstrom": [[11.455, 0.025, -0.181], [0.025, 10.928, -0.126], [-0.181, -0.126, 11.518]], "sites_fractional": [["O", 0.7202, 0.5855, 0.2557], ["O", 0.3905, 0.0476, 0.5553], ["O", 0.1245, 0.6557, 0.3624], ["O", 0.7193, 0.914, 0.8852], ["Al", 0.6597, 0.2892, 0.4145], ["O", 0.0352, 0.559, 0.7346], ["Al", 0.5859, 0.552, 0.8083], ["O", 0.7548, 0.5231, 0.5816], ["Al", 0.5138, 0.2597, 0.2275], ["O", 0.1105, 0.2978, 0.3068], ["O", 0.2795, 0.4422, 0.4315], ["O", 0.7715, 0.1812, 0.3941], ["Al", 0.6593, 0.0483, 0.8166], ["O", 0.1846, 0.1156, 0.1756], ["Al", 0.4857, 0.0674, 0.4308], ["O", 0.3443, 0.6322, 0.032], ["Al", 0.7719, 0.4313, 0.2041], ["Al", 0.0971, 0.0322, 0.2623], ["Al", 0.2341, 0.8082, 0.7748], ["Al", 0.4014, 0.8093, 0.2938], ["Al", 0.5757, 0.8448, 0.8729], ["O", 0.3102, 0.1369, 0.7628], ["Al", 0.8778, 0.7856, 0.5092], ["Al", 0.162, 0.3448, 0.4429], ["O", 0.1898, 0.4775, 0.9199], ["Al", 0.3922, 0.0053, 0.7038], ["Al", 0.068, 0.9136, 0.9337], ["O", 0.861, 0.6722, 0.8933], ["Al", 0.0416, 0.7771, 0.1234], ["O", 0.1977, 0.2256, 0.5415], ["O", 0.5316, 0.2108, 0.377], ["Al", 0.9872, 0.3278, 0.2117], ["O", 0.966, 0.4519, 0.9325], ["O", 0.7255, 0.0393, 0.1702], ["O", 0.6202, 0.017, 0.512], ["O", 0.3121, 0.6357, 0.5452], ["Al", 0.7706, 0.7349, 0.2271], ["Al", 0.3527, 0.5523, 0.1595], ["O", 0.5099, 0.9279, 0.3447], ["O", 0.3207, 0.4483, 0.7343], ["O", 0.0227, 0.8485, 0.4758], ["O", 0.3164, 0.6921, 0.8308], ["Al", 0.7468, 0.391, 0.6697], ["Al", 0.2642, 0.0942, 0.4723], ["O", 0.9532, 0.0621, 0.3052], ["O", 0.5417, 0.2938, 0.0771], ["O", 0.848, 0.2692, 0.1901], ["O", 0.844, 0.9494, 0.5087], ["O", 0.1229, 0.3074, 0.7364], ["O", 0.5298, 0.7362, 0.2354], ["O", 0.5035, 0.0887, 0.1627], ["Al", 0.1382, 0.823, 0.3832], ["Hf", 0.3371, 0.8122, 0.0132], ["O", 0.8978, 0.3629, 0.6727], ["O", 0.1374, 0.021, 0.4175], ["O", 0.6511, 0.3614, 0.2778], ["O", 0.0425, 0.4021, 0.5173], ["O", 0.1064, 0.8728, 0.24], ["O", 0.5801, 0.1413, 0.9014], ["Hf", 0.6018, 0.9185, 0.1754], ["Al", 0.8173, 0.1277, 0.2564], ["Al", 0.0191, 0.2759, 0.619], ["Hf", 0.93, 0.5381, 0.5788], ["O", 0.5449, 0.5391, 0.4324], ["Al", 0.6268, 0.6287, 0.5433], ["O", 0.0771, 0.326, 0.0933], ["Al", 0.2804, 0.2828, 0.6897], ["O", 0.5466, 0.5528, 0.6602], ["O", 0.5288, 0.9515, 0.7625], ["O", 0.516, 0.7705, 0.5201], ["O", 0.1606, 0.8263, 0.0271], ["O", 0.9244, 0.4704, 0.2483], ["O", 0.0674, 0.6156, 0.1256], ["O", 0.2409, 0.4493, 0.1521], ["Hf", 0.4084, 0.4697, 0.5755], ["O", 0.3436, 0.1217, 0.0118], ["Al", 0.4955, 0.1527, 0.0164], ["Al", 0.8053, 0.8113, 0.9694], ["Al", 0.5682, 0.5863, 0.2851], ["Al", 0.8228, 0.5088, 0.9269], ["O", 0.4993, 0.5029, 0.1658], ["O", 0.723, 0.7493, 0.5108], ["O", 0.7213, 0.7876, 0.0905], ["Al", 0.3418, 0.0819, 0.1886], ["Al", 0.6289, 0.8636, 0.4458], ["O", 0.6804, 0.2902, 0.5677], ["Al", 0.1125, 0.4805, 0.0538], ["O", 0.0802, 0.8115, 0.8056], ["Al", 0.0718, 0.4334, 0.8229], ["O", 0.6114, 0.6968, 0.8528], ["O", 0.9612, 0.1402, 0.5592], ["O", 0.2944, 0.827, 0.4114], ["Al", 0.9704, 0.6974, 0.7833], ["Al", 0.9824, 0.0107, 0.462], ["O", 0.3444, 0.082, 0.3485], ["Al", 0.2509, 0.0813, 0.8951], ["O", 0.4888, 0.4869, 0.9087], ["O", 0.7559, 0.1139, 0.7289], ["Hf", 0.7689, 0.1058, 0.5626], ["O", 0.7186, 0.4599, 0.8108], ["O", 0.9166, 0.6328, 0.4333], ["O", 0.9472, 0.8641, 0.0134], ["O", 0.921, 0.7389, 0.2229], ["Al", 0.9877, 0.6127, 0.2917], ["O", 0.7136, 0.8515, 0.314], ["O", 0.1039, 0.0601, 0.906], ["O", 0.3504, 0.9002, 0.1724], ["Al", 0.3281, 0.539, 0.8758], ["O", 0.359, 0.2567, 0.2103], ["Al", 0.5679, 0.4424, 0.0386], ["Al", 0.2607, 0.5981, 0.4011], ["O", 0.4044, 0.2983, 0.5979], ["O", 0.3032, 0.8698, 0.6559], ["O", 0.3448, 0.6438, 0.2858], ["Al", 0.3682, 0.7844, 0.5438], ["O", 0.5071, 0.8767, 0.0051], ["O", 0.9094, 0.7177, 0.6462], ["O", 0.7279, 0.4687, 0.0474], ["O", 0.298, 0.9247, 0.869], ["Al", 0.2113, 0.2885, 0.1806]]}, "run_times": ["r²SCAN and HSE06 on the channel's crystal in our DFT code (8 atoms): 26 s on 16 vCPUs (Intel Xeon).", "melt and quench of the insulator on the channel with PET-MAD, 10 runs (234 atoms): 991 to 3,363 s each on 16 vCPUs (AMD EPYC).", "r²SCAN relaxation of the stack in our DFT code, 10 runs (234 atoms): 95 to 232 s each on 16 vCPUs (AMD EPYC, Intel Xeon).", "melt, quench and vibrations of the glass with PET-MAD, on its energy's gradient, 6 runs (120 atoms): 5,559 to 5,728 s each on 4 vCPUs (AMD EPYC).", "r²SCAN relaxation of the glass in our DFT code, 6 runs (120 atoms): 136 to 316 s each on 16 vCPUs (AMD EPYC, Intel Xeon).", "levels of the glass in our DFT code, once with HSE06 and twice with dielectric-dependent PBE0, 6 runs (120 atoms): 265 to 451 s each on 16 vCPUs (AMD EPYC, Intel Xeon)."]}